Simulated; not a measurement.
{"formula": "Pd7SbTe2", "space_group": "I4/mmm", "property": "Bader charges", "method": {"name": "r²SCAN, with Bader's analysis of the density", "program": "our DFT code", "known_error": "In our tests on over 100 crystals, our DFT code's and VASP's mean charges of an element differed by 0.01 e in the median, and by about 0.3 e at most, in perchlorates, where our DFT code's match a calculation with all the electrons."}, "notes": ["Sites are numbered by element in the order of the structure's list, and are given only where an element's atoms differ by 0.05 e or more.", "A Bader charge is not an oxidation state: in a salt it's usually smaller, and in an alloy it also counts how the atoms share the space.", "Our own script averages the atoms' charges, and gives any maximum of the density on a bond between two like atoms of a non-metal or metalloid to those atoms.", "Electrons between the atoms, as in an electride, count as an atom's unless the density has a maximum there.", "The values leave out spin–orbit coupling."], "values": {"mean_charges_e": {"Pd": -0.15, "Sb": 0.59, "Te": 0.22}, "charges_of_unlike_sites_e": {"Pd1": -0.15, "Pd2": -0.11, "Pd3": -0.17}, "mean_basin_volumes_Å3": {"Pd": 17.9, "Sb": 17.9, "Te": 21.1}}, "structure": {"cell": {"a": 4.273, "c": 20.304}, "sites": [["Pd", "2a", 0, 0, 0], ["Pd", "4d", 0, 0.5, 0.25], ["Pd", "8g", 0, 0.5, 0.0881], ["Sb", "2b", 0, 0, 0.5], ["Te", "4e", 0, 0, 0.1687]], "relaxed_in": "r²SCAN", "starting_structure": "a calculated one from the Alexandria database"}, "ground_state": {"method": "r²SCAN", "program": "our DFT code", "energy_above_hull_meV_per_atom": 75, "magnetic_order": "none"}, "run_times": {"this_property": ["Our DFT code, r²SCAN single point with Bader charges (10 atoms, 512 k-points): 26 s on 4 vCPUs (AMD EPYC)."]}}